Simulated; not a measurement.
{"material": "amorphous La₀.₇Si₀.₃O₁.₆₅ on Si", "family": "amorphous oxides melted in DFT on cubic channels", "design": {"channel": "Si", "host": "La", "guest": "Si", "share": 0.3, "nitrogen": 0}, "what": "band alignment of amorphous La₀.₇Si₀.₃O₁.₆₅ and Si(001), as the mean of 4 stacks", "method": "A stack is periodic, with two abrupt interfaces on Si(001), and has no native oxide, interlayer, hydrogen or fixed charge. The insulator has just enough extra anions to take the electrons of the faces' cut bonds. The insulator was first melted and quenched between the faces by the learned potential PET-MAD. It was melted again by Langevin dynamics in r²SCAN (420 eV, Γ point, steps of 3 fs, every mass set to 25 u), for 3.6 ps at 4500 K, and cooled over 8.1 ps. The channel was held as the potential had left it, and its outer three planes were freed below 1100 K. Then r²SCAN relaxed it for up to about eight steps at one k-point, with the channel's inner planes held, and lined up the two sides by the potentials at their atoms. The insulator's edges are medians over 6 cells of the glass alone, which PET-MAD quenched and r²SCAN relaxed. They are from PBE0 with 1/ε∞ of exact exchange, in one snapshot of PET-MAD's zero-point and 300 K vibrations. The channel's edges are HSE06's at r²SCAN's lattice, with the valence edge raised as spin–orbit coupling raises r²SCAN's. The code is our DFT code, but for the channel's lattice and spin–orbit shift and the glass's ε∞, which are VASP's. The optical permittivity is from r²SCAN in VASP.", "check_against_measurements": {"summary": "This method failed its check, on eight pairs whose measured values were already known, all by internal photoemission in one group. The insulator's conduction edge over the channel's valence edge was 0.46 eV off about its mean miss (root mean square), where 0.35 was asked. The same stacks gave about 0.6 without the DFT melt, and one value for every pair would give 0.22. The edge lay 0.4 eV too low on silicon, on average, with ZrO₂'s 0.9 eV too low, and 0.4 eV too high on Ge and GaAs. Barriers for holes weren't scored. The channel's gap, which the barrier for electrons subtracts, is unchecked, as are the density, the permittivity and the bonds.", "properties": {}}, "caveats": ["The channel's faces keep much of the shape that the potential gave them. In trials, about three quarters of silicon's bonds to the insulator outlasted the DFT melt, and a third of Ge's and GaAs's. A silica-rich glass may melt only in part, as half or more of a silica layer's bonds outlasted it too.", "A stack has a gap if r²SCAN gives it over 0.3 eV at its one k-point. The others are averaged in, and the mean is unsound if they are the majority.", "By our own rule, a cell is partly crystallised if its cations' strongest Bragg peak is over half a perfect crystal's. Glassy ones have 0.15 to 0.4 of it, and some lie between.", "The hybrid's gaps of these glasses can miss those of real films by about 2 eV either way. Silica's is 9.9 eV against a measured 8.9 (Afanas'ev and Stesmans, 2000)."], "against_photoemission": "This very pair wasn't compared. In the check's AlLaO₃ on Si, the insulator's conduction edge over the channel's valence edge is within 0.1 eV of one group's measured value, and the barrier for holes is 0.42 eV above what follows from that group's gap of the insulator. In the check's LaLuO₃ on Si, without the DFT melt, the insulator's conduction edge over the channel's valence edge is 0.12 eV below one group's measured value, and the barrier for holes is 0.21 eV above what follows from that group's gap of the insulator. In the check's LaScO₃ on Si, without the DFT melt, the insulator's conduction edge over the channel's valence edge is 0.18 eV below one group's measured value, and the barrier for holes is within 0.1 eV of what follows from that group's gap of the insulator. This design may miss by another amount.", "percent_of_stacks_with_a_gap": 100.0, "channel_gap_ev": 1.117, "values": {"electron_barrier_ev": 2.046, "hole_barrier_ev": 2.876, "insulator_gap_ev": 6.039, "density_g_cm3": 5.313, "optical_permittivity": 3.626}, "standard_errors_of_sampling": {"electron_barrier_ev": 0.158, "hole_barrier_ev": 0.149, "insulator_gap_ev": 0.083, "density_g_cm3": 0.022, "optical_permittivity": 0.031}, "standard_deviation_between_stacks_ev": 0.289, "with_the_glass_edges_from": {"r2scan": {"electron_barrier_ev": 1.346, "hole_barrier_ev": 1.86}, "hse06": {"electron_barrier_ev": 1.749, "hole_barrier_ev": 2.535}, "dielectric_dependent_pbe0_at_rest": {"electron_barrier_ev": 2.189, "hole_barrier_ev": 3.088}}, "partly_crystallised_but_counted_with_the_rest": {"stacks": "0 of 4", "cells_of_the_glass": "0 of 6"}, "without_the_dft_melt": {"electron_barrier_ev": 2.296, "hole_barrier_ev": 2.623}, "definitions": "The barrier for holes is the channel's valence edge less the insulator's, and that for electrons is the insulator's conduction edge less the channel's. By our own rule, the glass's valence edge passes over one filled level for every 20 anions, which in oxides usually puts it 0.2 to 0.7 eV under the highest, and with nitrogen can put it further. Its conduction edge passes over up to as many empty levels that are spread over fewer than ten atoms.", "run_times": ["r²SCAN and HSE06 on the channel's crystal in our DFT code (8 atoms): 26 s on 16 vCPUs (Intel Xeon).", "melt, quench and vibrations of the glass with PET-MAD, 6 runs (98 atoms): 1,743 to 2,119 s each on 4 vCPUs (AMD EPYC).", "r²SCAN relaxation of the glass in our DFT code, 6 runs (98 atoms): 202 to 848 s each on 16 vCPUs (AMD EPYC, Intel Xeon).", "levels of the glass in our DFT code, once with HSE06 and twice with dielectric-dependent PBE0, 6 runs (98 atoms): 207 to 514 s each on 16 vCPUs (AMD EPYC).", "melt and quench of the insulator on the channel with PET-MAD, 4 runs (210 atoms): 507 to 1,157 s each on 16 vCPUs (AMD EPYC, Intel Xeon).", "r²SCAN dynamics of the stack in our DFT code, 156 runs (210 atoms): 509 to 2,394 s each on 16 vCPUs (AMD EPYC, Intel Xeon).", "r²SCAN relaxation of the stack in our DFT code, 8 runs (210 atoms): 143 to 236 s each on 16 vCPUs (AMD EPYC)."]}